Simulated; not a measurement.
{"formula": "SnTaS2", "space_group": "P6_3/mmc", "property": "electron–phonon coupling and superconductivity", "method": {"name": "An attempt at harmonic phonons and their coupling to the electrons by linear response in r²SCAN, without spin–orbit coupling", "program": "dft", "known_error": "In our tests, several metals that have been made had an imaginary phonon in PBEsol, and of the 48 that didn't, three had one in r²SCAN."}, "structure": {"cell": {"a": 3.328, "c": 17.516}, "sites": [["Sn", "2a", 0, 0, 0], ["Ta", "2c", "1/3", "2/3", 0.25], ["S", "4e", 0, 0, 0.1615]], "relaxed_in": "r²SCAN", "starting_structure": "a measured one from the Crystallography Open Database"}, "values": {"electron_phonon_coupling_lambda": null, "superconducting_temperature_K": null}, "measured": ["The measured electron–phonon coupling is 0.57, by McMillan's formula, from the Debye and critical temperatures, on a polycrystal (Ash et al., arXiv:2201.12551, 2022).", "The measured superconducting critical temperature is 3 K, by electrical resistivity, on a single crystal (Ma et al., Materials, 2026).", "The measured Sommerfeld coefficient is 4.45 mJ/K² per mole of formula units, at a low temperature, from the heat capacity, on a single crystal (Chen et al., arXiv:1905.01450, 2019).", "The coupling isn't measured directly. It is fitted to a tunnelling spectrum, or worked out from the critical temperature with an assumed Coulomb repulsion.", "A measured coefficient includes the enhancement of the electrons' mass by phonons and by spin fluctuations."], "ground_state": {"method": "r²SCAN", "program": "dft", "energy_above_hull_meV_per_atom": 2, "magnetic_order": "none"}, "notes_on_the_results": {"notes": ["No value is given. In r²SCAN it has an imaginary harmonic phonon, of 2.7i meV at q = (0.5, 0, 0) in the reciprocal axes of the cell that is given. The crystal may distort, or be held by its atoms' own motion, or the functional may be wrong. A mode this small can also come from too few k-points. Over the two modes of that frequency, Sn has 100% of the atoms' mean square displacement. That displacement is 100% in the plane of a and b. Of the mean square motion between Sn and its nearest neighbours (S), nearly all is across the bonds. For the linear response, the crystal was first relaxed again in r²SCAN, where its volume is 0.1% larger. Spin–orbit coupling is left out, which may matter with Ta.", "The remaining notes are on the crystal's structure and ground state.", "Spin–orbit coupling takes the ground state's density of states at the Fermi level from 0.25 to 0.31 per eV per atom."]}, "run_times": {"this_property": ["r²SCAN single point, 2 runs (8 atoms): 7 s (98 k-points) and 16 s (675 k-points) on 4 vCPUs (Intel Xeon).", "r²SCAN relaxation (8 atoms, 363 k-points, 5 steps): 20 s on 4 vCPUs (Intel Xeon).", "r²SCAN DFPT electron–phonon coupling with its ground state, Boltzmann resistivity and Eliashberg equations, stopped early after an imaginary phonon (8 atoms, 128 k-points, 16-point q-mesh): 2.0 min on 16 vCPUs (Intel Xeon).", "Together these used 35 vCPU-minutes."]}}